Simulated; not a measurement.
{"reaction": "ScCp2H → ScCp2 + H", "what": "Loss of H from bis(cyclopentadienyl)hydridoscandium as a radical, in the gas", "ligands": {"Cp": "cyclopentadienyl"}, "about": "Each species is calculated as one uncharged molecule in vacuum, in its lowest form found, whatever its form in a real solid, liquid or vapour. Molecules are chosen to fill series, and some have never been made.", "series": ["Loss of H from MCp2H as a radical, in the gas", "Loss of X from ScCp2X as a radical, in the gas", "Loss of H from ScHZ2 as a radical, in the gas"], "method": {"program": "The DFT code, in Gaussian basis sets, with all electrons and scalar relativity (X2C).", "structures": "Shapes, conformers and spins were searched with the learned potential OrbMol-v2. The lowest few of each spin were then relaxed in PBE0-D3(BJ), which also gave the harmonic vibrations. That used x2c-TZVPPall on C and H, and the energies' basis on other atoms.", "energies": "Single points on those structures, each with a search for lower electronic states, in x2c-TZVPPall (quadruple zeta from K on) with added diffuse functions, and with no counterpoise correction. Open shells are unrestricted, and so is a singlet where that lowers it. Each species has the spin that is lowest in ωB97M-V, which is the main method. ωB97M(2) is a double hybrid. Its second-order term can fail badly for a partly filled d shell, above all in the first row.", "CCSD(T)": "On restricted Hartree–Fock orbitals, in x2c-TZVPPall, plus MP2's change on going to x2c-QZVPPall with added diffuse functions. Hf to Hg instead have cc-pwCVTZ-PP and cc-pwCVQZ-PP, with core potentials. The valence is correlated, with any shells just under it, and the rest is frozen. It isn't extrapolated to a complete basis.", "thermal_terms": "An ideal gas at 1 bar, of rigid rotors with PBE0-D3(BJ)'s unscaled harmonic vibrations. The entropy of modes under about 100 cm⁻¹ is damped by Grimme's formula. Only one conformer counts, so entropies and free energies of floppy molecules are rough. All the methods share these terms, and the spin–orbit shift.", "charges_and_bond_orders": "Intrinsic charges and spin populations come from the DFT code's own form of intrinsic atomic orbitals, and bond orders are Wiberg–Mayer indices in similar orbitals.", "spin_orbit_coupling": "Only degenerate radicals' first-order lowering is counted, from their PBE0 orbitals, or for a free atom from the DFT code's built-in PBE atom."}, "check_against_measurements": "This reaction counts as unchecked, as the check had too few cases like it. On 30 measured transition metals' bond enthalpies (nearly all to F, Cl or methyl, and none of them to Zr or Hf), ωB97M-V is off by a mean of 18 kJ/mol (4.8%), and passes the marks that were set beforehand.", "check_of_the_search": "Of 139 random reactions that were searched again, with 2.5 times the effort and other random starts, 0 of 263 species and 2 of 32 saddles came out over 4 kJ/mol lower. The largest fall in a barrier was 41 kJ/mol (13%). The reaction enthalpies moved by a mean of 0.1 kJ/mol (0.04%). That leaves out 1 whose repeat hadn't ended.", "products_less_reactants": {"enthalpy_at_298_K_kJ_per_mol": {"ωB97M-V": 283.1, "PBE0-D3(BJ)": 270.0, "r²SCAN-D4": 279.2, "ωB97M(2)": 291.6, "CCSD(T)": 296.5}, "agreement": "The 5 values agree on its sign. They span 27 kJ/mol, or 9% of ωB97M-V's.", "its_parts_kJ_per_mol": {"ωB97M-V electronic energy": 298.0, "spin–orbit shift": -0.6, "PBE0-D3(BJ) zero-point energy": -21.2, "heating to 298 K": 7.0}, "PBE0-D3(BJ)_entropy_at_298_K_J_per_mol_K": 122, "ωB97M-V_Gibbs_energy_at_1_bar_kJ_per_mol": {"298 K": 247, "500 K": 223, "700 K": 200}, "D3(BJ)_dispersion's_part_of_PBE0's_value_kJ_per_mol": 5.9}, "the_broken_bond_in_PBE0-D3(BJ)": {"ligand": "H", "distances_Å": {"Sc–H": 1.828}, "bond_order": 0.76, "relaxed_force_constant_N_per_m": 129, "ligand's_intrinsic_charge_e": -0.39, "ligand's_Bader_charge_e": -0.61, "electronic_energy_to_part_the_unrelaxed_fragments_kJ_per_mol": 297, "their_relaxation_afterwards_kJ_per_mol": {"the rest": -12, "the ligand": 0}}, "ceilings_on_the_rate": {"method": "A rough ceiling, as no path was searched: the equilibrium constant, times the rate at which the two products would rejoin if every collision of hard spheres 5 Å across did so, and at most kT/h. A barrier to rejoining, a change of spin or the need to line up makes the real rate lower, perhaps by powers of ten. It's the forward rate alone, in the high-pressure limit, so a small molecule at a reactor's pressure can be far slower, and a surface far faster. The rates aren't checked against measurements, and an error of 10 kJ/mol changes one 8-fold at 300 °C. The methods share their entropies, whose error can be tenfold too, and isn't in the spread.", "200 °C": {"log10_of_the_rate_per_s": {"ωB97M-V": -14.4, "PBE0-D3(BJ)": -13.0, "r²SCAN-D4": -14.0, "ωB97M(2)": -15.4, "CCSD(T)": -15.9}, "spread_across_methods_in_powers_of_ten": 2.9, "in_ωB97M-V": {"set_by": "the products' parting", "ΔH_kJ_per_mol": 285, "log10_of_the_prefactor_of_exp(−ΔH/RT)_per_s": 17.1}}, "300 °C": {"log10_of_the_rate_per_s": {"ωB97M-V": -9.0, "PBE0-D3(BJ)": -7.8, "r²SCAN-D4": -8.7, "ωB97M(2)": -9.8, "CCSD(T)": -10.2}, "spread_across_methods_in_powers_of_ten": 2.4, "in_ωB97M-V": {"set_by": "the products' parting", "ΔH_kJ_per_mol": 286, "log10_of_the_prefactor_of_exp(−ΔH/RT)_per_s": 17.0}}, "400 °C": {"log10_of_the_rate_per_s": {"ωB97M-V": -5.2, "PBE0-D3(BJ)": -4.2, "r²SCAN-D4": -4.9, "ωB97M(2)": -5.9, "CCSD(T)": -6.3}, "spread_across_methods_in_powers_of_ten": 2.1, "in_ωB97M-V": {"set_by": "the products' parting", "ΔH_kJ_per_mol": 287, "log10_of_the_prefactor_of_exp(−ΔH/RT)_per_s": 17.0}}}, "species": [{"species": "ScCp2H", "name": "bis(cyclopentadienyl)hydridoscandium", "formula": "C10H11Sc", "spin": "singlet", "starts_relaxed": {"by the learned potential": 32, "by DFT, until clearly higher": 1}, "in_PBE0-D3(BJ)": {"bonds_to_the_centre": [{"ligand": "Cp", "count": 2, "binds": "by 5 of its 5 possible donor atoms", "distances_Å": {"Sc–C": [2.45, 2.455, 2.457, 2.459, 2.459]}, "sum_of_those_bonds'_orders": 1.03, "ligand's_intrinsic_charge_e": -0.42}, {"ligand": "H", "count": 1, "distances_Å": {"Sc–H": 1.828}, "bond_order": 0.76, "relaxed_force_constant_N_per_m": 129, "ligand's_intrinsic_charge_e": -0.39}], "angles_degrees": {"Cp–Sc–Cp": [142], "Cp–Sc–H": [109]}, "centre's_charge_e": {"intrinsic": 1.23, "Bader": 1.8}, "dipole_moment_D": 1.95, "highest_filled_level_eV": -6.5, "orbital_gap_eV": 5.13, "zero_point_energy_kJ_per_mol": 456.2, "entropy_at_298_K_J_per_mol_K": 415, "strongest_harmonic_infrared_bands_[cm⁻¹,km/mol]": [[184, 129], [660, 51], [807, 364], [1041, 60], [1504, 350]], "atoms_Å": "Sc 0.000 0.000 0.000; C -1.632 1.722 0.638; C -2.092 0.508 1.189; C -2.430 -0.358 0.128; C -2.179 0.320 -1.083; C -1.686 1.603 -0.767; H -1.287 2.578 1.194; H -2.156 0.279 2.242; H -2.818 -1.361 0.224; H -2.341 -0.074 -2.075; H -1.401 2.365 -1.479; C 1.055 -2.211 0.037; C 0.245 -2.172 -1.117; C 0.785 -1.208 -1.993; C 1.928 -0.655 -1.379; C 2.097 -1.273 -0.124; H 0.904 -2.850 0.896; H -0.632 -2.774 -1.301; H 0.395 -0.946 -2.966; H 2.558 0.121 -1.788; H 2.875 -1.054 0.590; H 1.020 0.976 1.160"}}, {"species": "ScCp2", "name": "bis(cyclopentadienyl)scandium", "formula": "C10H10Sc", "spin": "doublet", "⟨S²⟩_in_ωB97M-V": 0.751, "starts_relaxed": {"by the learned potential": 32, "by DFT, until clearly higher": 2}, "in_PBE0-D3(BJ)": {"bonds_to_the_centre": [{"ligand": "Cp", "count": 2, "binds": "by 5 of its 5 possible donor atoms", "distances_Å": {"Sc–C": [2.399, 2.401, 2.453, 2.457, 2.49]}, "sum_of_those_bonds'_orders": 1.05, "ligand's_intrinsic_charge_e": -0.58}], "angles_degrees": {"Cp–Sc–Cp": [179]}, "centre's_charge_e": {"intrinsic": 1.16, "Bader": 1.52}, "centre's_intrinsic_spin_population": 0.86, "dipole_moment_D": 0.36, "highest_filled_level_eV": -3.63, "orbital_gap_eV": 2.68, "zero_point_energy_kJ_per_mol": 435.0, "entropy_at_298_K_J_per_mol_K": 422, "strongest_harmonic_infrared_bands_[cm⁻¹,km/mol]": [[394, 21], [748, 80], [790, 176], [1004, 65], [1029, 53]], "atoms_Å": "Sc 0.000 0.000 0.000; C -1.691 0.811 1.496; C -2.271 -0.244 0.739; C -1.635 -1.451 1.122; C -0.672 -1.145 2.106; C -0.701 0.245 2.338; H -1.988 1.849 1.474; H -3.087 -0.151 0.038; H -1.858 -2.436 0.740; H -0.018 -1.855 2.593; H -0.088 0.781 3.047; C 0.988 1.532 -1.558; C 2.082 0.999 -0.831; C 2.183 -0.373 -1.136; C 1.160 -0.701 -2.049; C 0.415 0.475 -2.316; H 0.682 2.568 -1.576; H 2.735 1.550 -0.170; H 2.915 -1.058 -0.733; H 0.986 -1.676 -2.480; H -0.405 0.562 -3.012"}}, {"species": "H", "name": "hydrogen atom", "formula": "H", "smiles": "[H]", "spin": "doublet", "⟨S²⟩_in_ωB97M-V": 0.75}], "run_times": ["search over shapes, conformers and spins, with the learned potential OrbMol-v2, 2 runs (21 to 22 atoms): 83 to 132 s each on 4 vCPUs (AMD EPYC).", "PBE0-D3(BJ) relaxations and vibrations, in the DFT code, 2 runs (21 to 22 atoms): 243 to 555 s each on 8 vCPUs (AMD EPYC).", "single points in four functionals, with PBE0's charges and bond orders, in the DFT code, 2 runs (21 to 22 atoms): 297 to 391 s each on 8 vCPUs (AMD EPYC).", "PBE0-D3(BJ) relaxations and vibrations, in the DFT code (1 atoms): 4 s on 4 vCPUs (Intel Xeon).", "single points in four functionals, with PBE0's charges and bond orders, in the DFT code (1 atoms): 7 s on 4 vCPUs (Intel Xeon).", "CCSD(T) in a triple-zeta basis, and MP2 in a quadruple-zeta one, in the DFT code, 2 runs (21 to 22 atoms): 36 to 139 s each on one H200.", "CCSD(T) in a triple-zeta basis, and MP2 in a quadruple-zeta one, in the DFT code (1 atoms): 2 s on 4 vCPUs (AMD EPYC).", "PBE0-D3(BJ) single points of the two unrelaxed fragments, in the DFT code (21 atoms): 39 s on 8 vCPUs (AMD EPYC)."]}